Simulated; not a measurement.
{"formula": "BaIr4In2Ge4", "space_group": "I-42m", "property": "Mössbauer parameters", "of": {"nucleus": "193Ir"}, "method": {"name": "r²SCAN", "program": "dft", "known_error": "These runs use's own PAW data, which differ from the ground state's."}, "notes": ["Spin–orbit coupling is left out, which can move the gradients at and beside Ir and In. In our tests it moved some heavy elements' by next to nothing, and Bi's in Bi₂Se₃ by over half.", "The remaining notes are on the crystal's structure and ground state.", "In an intermetallic compound, boride, carbide or silicide of a transition metal, the gap in r²SCAN can be too wide as well as too narrow."], "values": {"sites": {"Ir": {"isomer_shift_mm_per_s": -0.39, "quadrupole_splitting_mm_per_s": -2.49, "Vzz_1e21_V_per_m2": -16.1, "asymmetry": 0.16, "Vzz_axis": "at 14° to its shortest bond (to Ge)"}}}, "structure": {"cell": {"a": 7.023, "c": 8.747}, "sites": [["Ba", "2a", 0, 0, 0], ["Ir", "8i", 0.155, 0.155, 0.3953], ["In", "4c", 0, 0.5, 0], ["Ge", "8i", 0.1849, 0.1849, 0.6906]], "relaxed_in": "r²SCAN", "starting_structure": "a calculated one, made by putting other elements into a structure from the Materials Project or the Crystallography Open Database and relaxing it with the learned potential PET-OMat"}, "ground_state": {"method": "r²SCAN", "program": "dft", "energy_above_hull_meV_per_atom": 0, "magnetic_order": "none"}, "notes_on_the_results": {"notes": ["The parameters are for atoms at rest. Velocities are for the γ ray of 73 keV. The splitting has the sign of eQVzz, for the ground level's tabulated quadrupole moment Q of +751 mb (Stone, IAEA, INDC(NDS)-0833, 2021).", "By Löwdin's projections in the DFT code, Ir's d orbitals hold 8.08 electrons, and dxy + dx²−y² − (dxz + dyz)/2 − dz² is 0.00, with z along the axis of Vzz. These counts move charge from anions to cations, so they compare only between sites with like neighbours, and to about 0.03 electron. A positive imbalance makes Vzz more positive, but uneven p orbitals, which aren't counted, often outweigh it.", "The isomer shift is against Ir metal, from the density at the nucleus by a straight line that is fitted to the measured shifts of 7 sites. So few sites make the known error itself unsure, and five of them are complex ions, which we calculated in salts of our own choice."]}, "run_times": {"this_property": ["r²SCAN single point with electric field gradients (11 atoms, 192 k-points): 22 s on 4 vCPUs (Intel Xeon).", "r²SCAN single point (11 atoms, 192 k-points): 23 s on 4 vCPUs (AMD EPYC).", "Together these used 3.0 vCPU-minutes."]}}